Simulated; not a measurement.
{"film": "amorphous In–Zn oxide (In:Zn = 1:5)", "defect": "none", "method": "Plane-wave PAW DFT in VASP 6.6.1, with the potentials In_d, Ga_d_GW, Zn, O and H, at 450 eV, in a periodic amorphous cell of about 72 metal atoms, made self-consistent at the one k-point (¼, ¼, ¼). Each run begins with a rough one in PBEsol, which in a charged cell gives a BRMIX warning, as it starts from neutral atoms. Every run is a single point at a structure that r²SCAN relaxed in our DFT code, in a cell that a learned potential had quenched. The O K edge is the absorption of X-rays by one O's 1s electron, in the dipole approximation, as the mean of three polarisations. The cell is made self-consistent, without spin, with a whole 1s electron or half of one taken from that O and from the cell, in the meta-GGA r²SCAN or LAK. With that density held, the empty levels are found at four special k-points. A line's energy is its level, plus the cost in total energy of the whole hole in the same functional, plus one constant for each method, which puts crystalline ZnO's highest peak at 537.6 eV, the median of seven published spectra, which span 1.1 eV. Lines are Gaussians, 1 eV wide at half height, and there are no vibrations or excitations of a second electron. Everything is for 528 to 548 eV. The edge is where the cross-section first reaches 0.25 Mb, the mean energy is weighted by it, and a peak is a maximum that stands out by 3% of the highest. An initial-state shift is the depth of r²SCAN's 1s level with no hole, less the mean in the perfect cell. The O were drawn at random. In, Ga and Zn count as bonded to O within 2.65, 2.35 and 2.5 Å, and to H within 2.45, 2.2 and 2.25, and H to O within 1.3.", "film's_making": "The film is modelled by 6 cubic, periodic and stoichiometric cells of 150 atoms, with no surface and no hydrogen of their own. A learned potential cooled each from a melt, at 30 K/ps from 1,900 to 700 K, at no pressure. Most compositions were cooled more slowly, but those like this one then tend to crystallise. 2 more of this film's cells were dropped for beginning to crystallise. r²SCAN relaxed the cells to zero pressure, though a cube keeps a shear stress of about 1 GPa, and aged them: it put a vacancy (neutral, and +2) or a proton at each O, or a hydride beside each metal atom, relaxed, undid that and relaxed again, and kept any form that was over 0.04 eV lower with no O–O or metal–metal bond. A wider search can still find lower ones. A sputtered or ALD film isn't made so, and its structure may differ.", "known_errors": "At three sites in r²SCAN with a whole hole, a 3×3×3 mesh in place of the four k-points changed the cross-section by 1% on average, and moved the edge and peaks by at most 0.1 eV, though a faint peak can come or go. No larger cell was tried, and no second code has repeated a spectrum.", "lab_check": "Six measured peaks of crystalline β-Ga₂O₃, In₂O₃ and Mg(OH)₂ were compared with our nearest ones. On the scale that we had fixed beforehand, from the highest peaks of ZnO and MgO, r²SCAN's with a whole hole were 1.0 eV off on average, or 30% of the peaks' spacing, which misses our bar of 15%. That matched different peaks of MgO, so after seeing the spectra we set the scale here on ZnO alone. On it the miss is 0.5 eV (15%) with a whole hole in either functional, which is no fresh test. Half a hole does as well on the oxides, but gives no separate first peak in the hydroxide. The heights weren't checked, and we found no measured spectrum of a film like these or of a defect.", "series": "O K edges: perfect cells of amorphous In–Zn oxide (In:Zn = 1:5)", "cell": {"name": "cell 5", "atoms": "In12 Zn60 O78", "side_Å": 12.18, "film's_density_g/cm³": 5.92}, "atoms": [{"O": "atom 99", "neighbours_(and_how_many_O_each_metal_has)": "Zn at 1.99 Å (4 O), Zn at 2.02 Å (4 O), Zn at 2.05 Å (4 O), Zn at 2.20 Å (4 O)", "initial-state_shift_in_r²SCAN_eV": -0.04, "cross-section_in_Mb_at_every_0.5_eV_from_528_eV": {"r²SCAN, whole hole": "0.00 0.00 0.00 0.00 0.00 0.02 0.06 0.18 0.35 0.53 0.67 0.78 0.83 0.92 1.04 0.98 0.84 0.86 0.99 1.09 0.98 0.80 0.61 0.49 0.43 0.37 0.33 0.31 0.31 0.30 0.33 0.42 0.48 0.43 0.35 0.27 0.22 0.22 0.25 0.26 0.28"}, "peaks_in_eV_(and_Mb)": {"r²SCAN, whole hole": "535.1 (1.05), 537.4 (1.09), 544.0 (0.48)", "r²SCAN, half a hole": "535.0 (1.04), 537.7 (1.34), 543.7 (0.60)", "LAK, whole hole": "535.1 (1.03), 537.4 (1.05), 544.0 (0.45)"}, "edge_eV": {"r²SCAN, whole hole": 531.7, "r²SCAN, half a hole": 531.53, "LAK, whole hole": 531.64}, "mean_energy_eV": {"r²SCAN, whole hole": 538.1, "r²SCAN, half a hole": 538.33, "LAK, whole hole": 538.06}}, {"O": "atom 105", "neighbours_(and_how_many_O_each_metal_has)": "Zn at 1.91 Å (4 O), In at 2.08 Å (6 O), In at 2.13 Å (6 O)", "initial-state_shift_in_r²SCAN_eV": -0.47, "cross-section_in_Mb_at_every_0.5_eV_from_528_eV": {"r²SCAN, whole hole": "0.00 0.00 0.00 0.00 0.02 0.05 0.13 0.25 0.42 0.68 0.87 0.84 0.73 0.68 0.68 0.67 0.65 0.69 0.81 0.90 0.89 0.76 0.68 0.68 0.61 0.47 0.35 0.31 0.34 0.35 0.34 0.35 0.35 0.32 0.30 0.31 0.34 0.34 0.33 0.33 0.34"}, "peaks_in_eV_(and_Mb)": {"r²SCAN, whole hole": "533.1 (0.89), 537.7 (0.92), 543.8 (0.36)", "r²SCAN, half a hole": "533.2 (0.86), 537.7 (1.06)", "LAK, whole hole": "533.1 (0.87), 537.7 (0.89), 543.8 (0.35)"}, "edge_eV": {"r²SCAN, whole hole": 531.49, "r²SCAN, half a hole": 531.29, "LAK, whole hole": 531.48}, "mean_energy_eV": {"r²SCAN, whole hole": 538.29, "r²SCAN, half a hole": 538.45, "LAK, whole hole": 538.29}}, {"O": "atom 124", "neighbours_(and_how_many_O_each_metal_has)": "Zn at 1.96 Å (4 O), Zn at 1.97 Å (4 O), Zn at 2.02 Å (5 O), In at 2.14 Å (6 O)", "initial-state_shift_in_r²SCAN_eV": -0.17, "cross-section_in_Mb_at_every_0.5_eV_from_528_eV": {"r²SCAN, whole hole": "0.00 0.00 0.00 0.00 0.00 0.01 0.03 0.09 0.20 0.37 0.60 0.81 0.89 0.93 0.95 0.82 0.68 0.74 0.95 1.02 0.94 0.81 0.71 0.67 0.62 0.51 0.46 0.42 0.39 0.35 0.32 0.31 0.31 0.29 0.30 0.33 0.39 0.43 0.40 0.38 0.40"}, "peaks_in_eV_(and_Mb)": {"r²SCAN, whole hole": "534.9 (0.96), 537.4 (1.03), 546.5 (0.43)", "r²SCAN, half a hole": "534.8 (0.97), 537.6 (1.17), 546.1 (0.47)", "LAK, whole hole": "534.7 (0.94), 537.4 (0.96), 546.5 (0.42)"}, "edge_eV": {"r²SCAN, whole hole": 532.16, "r²SCAN, half a hole": 532.0, "LAK, whole hole": 532.12}, "mean_energy_eV": {"r²SCAN, whole hole": 538.64, "r²SCAN, half a hole": 538.87, "LAK, whole hole": 538.61}}, {"O": "atom 90", "neighbours_(and_how_many_O_each_metal_has)": "Zn at 1.96 Å (4 O), Zn at 1.96 Å (4 O), Zn at 2.00 Å (4 O), Zn at 2.08 Å (5 O)", "initial-state_shift_in_r²SCAN_eV": -0.12, "cross-section_in_Mb_at_every_0.5_eV_from_528_eV": {"r²SCAN, whole hole": "0.00 0.00 0.00 0.00 0.00 0.01 0.03 0.09 0.20 0.35 0.52 0.71 0.86 1.06 1.23 1.24 1.14 0.98 0.82 0.73 0.65 0.56 0.49 0.47 0.46 0.43 0.39 0.38 0.39 0.45 0.49 0.48 0.42 0.35 0.32 0.32 0.31 0.30 0.32 0.36 0.38"}, "peaks_in_eV_(and_Mb)": {"r²SCAN, whole hole": "535.2 (1.26), 543.1 (0.49)", "r²SCAN, half a hole": "535.7 (1.43), 542.9 (0.62)", "LAK, whole hole": "535.2 (1.22), 543.2 (0.47)"}, "edge_eV": {"r²SCAN, whole hole": 532.17, "r²SCAN, half a hole": 531.99, "LAK, whole hole": 532.11}, "mean_energy_eV": {"r²SCAN, whole hole": 538.48, "r²SCAN, half a hole": 538.7, "LAK, whole hole": 538.42}}, {"O": "atom 98", "neighbours_(and_how_many_O_each_metal_has)": "Zn at 1.94 Å (4 O), Zn at 1.96 Å (4 O), Zn at 1.96 Å (4 O), Zn at 2.03 Å (5 O)", "initial-state_shift_in_r²SCAN_eV": 0.12, "cross-section_in_Mb_at_every_0.5_eV_from_528_eV": {"r²SCAN, whole hole": "0.00 0.00 0.00 0.00 0.00 0.01 0.03 0.09 0.18 0.32 0.50 0.69 0.92 1.12 1.03 0.84 0.84 0.88 1.00 1.05 0.83 0.63 0.54 0.51 0.53 0.49 0.42 0.37 0.39 0.44 0.48 0.48 0.44 0.39 0.40 0.42 0.40 0.36 0.34 0.34 0.35"}, "peaks_in_eV_(and_Mb)": {"r²SCAN, whole hole": "534.6 (1.13), 537.3 (1.06), 543.1 (0.49)", "r²SCAN, half a hole": "534.5 (1.06), 537.3 (1.31), 543.1 (0.60)", "LAK, whole hole": "534.5 (1.13), 537.3 (1.00), 543.1 (0.46)"}, "edge_eV": {"r²SCAN, whole hole": 532.26, "r²SCAN, half a hole": 532.11, "LAK, whole hole": 532.14}, "mean_energy_eV": {"r²SCAN, whole hole": 538.74, "r²SCAN, half a hole": 539.0, "LAK, whole hole": 538.66}}, {"O": "atom 80", "neighbours_(and_how_many_O_each_metal_has)": "Zn at 1.96 Å (4 O), Zn at 1.99 Å (4 O), Zn at 2.00 Å (4 O), In at 2.12 Å (5 O)", "initial-state_shift_in_r²SCAN_eV": 0.01, "cross-section_in_Mb_at_every_0.5_eV_from_528_eV": {"r²SCAN, whole hole": "0.00 0.00 0.00 0.00 0.00 0.01 0.05 0.15 0.34 0.56 0.71 0.76 0.79 0.82 0.80 0.81 0.79 0.65 0.60 0.63 0.71 0.75 0.77 0.79 0.72 0.64 0.58 0.56 0.57 0.52 0.44 0.40 0.39 0.38 0.35 0.31 0.32 0.33 0.33 0.36 0.37"}, "peaks_in_eV_(and_Mb)": {"r²SCAN, whole hole": "534.5 (0.82), 539.3 (0.79)", "r²SCAN, half a hole": "534.1 (0.86), 535.5 (0.88), 539.3 (0.93)", "LAK, whole hole": "534.5 (0.80), 539.3 (0.76)"}, "edge_eV": {"r²SCAN, whole hole": 531.78, "r²SCAN, half a hole": 531.56, "LAK, whole hole": 531.7}, "mean_energy_eV": {"r²SCAN, whole hole": 538.74, "r²SCAN, half a hole": 538.95, "LAK, whole hole": 538.69}}, {"O": "atom 85", "neighbours_(and_how_many_O_each_metal_has)": "Zn at 1.98 Å (4 O), Zn at 2.00 Å (4 O), In at 2.08 Å (5 O), In at 2.29 Å (6 O)", "initial-state_shift_in_r²SCAN_eV": -0.18, "cross-section_in_Mb_at_every_0.5_eV_from_528_eV": {"r²SCAN, whole hole": "0.00 0.00 0.00 0.00 0.01 0.03 0.08 0.19 0.33 0.50 0.67 0.81 0.84 0.74 0.63 0.64 0.74 0.88 1.06 1.04 0.92 0.80 0.72 0.72 0.67 0.51 0.40 0.38 0.37 0.34 0.32 0.31 0.32 0.33 0.33 0.32 0.30 0.29 0.30 0.31 0.30"}, "peaks_in_eV_(and_Mb)": {"r²SCAN, whole hole": "533.8 (0.85), 537.2 (1.08)", "r²SCAN, half a hole": "533.7 (0.85), 537.5 (1.26)", "LAK, whole hole": "533.7 (0.80), 537.1 (1.04)"}, "edge_eV": {"r²SCAN, whole hole": 531.74, "r²SCAN, half a hole": 531.49, "LAK, whole hole": 531.69}, "mean_energy_eV": {"r²SCAN, whole hole": 538.37, "r²SCAN, half a hole": 538.57, "LAK, whole hole": 538.36}}, {"O": "atom 111", "neighbours_(and_how_many_O_each_metal_has)": "Zn at 1.89 Å (4 O), Zn at 1.97 Å (4 O), Zn at 1.98 Å (4 O), Zn at 2.05 Å (4 O)", "initial-state_shift_in_r²SCAN_eV": 0.07, "cross-section_in_Mb_at_every_0.5_eV_from_528_eV": {"r²SCAN, whole hole": "0.00 0.00 0.00 0.00 0.00 0.01 0.03 0.08 0.18 0.34 0.51 0.66 0.89 1.11 1.12 0.97 0.87 0.87 0.89 0.84 0.78 0.73 0.65 0.57 0.51 0.47 0.47 0.48 0.49 0.50 0.46 0.40 0.34 0.33 0.30 0.25 0.26 0.32 0.35 0.35 0.36"}, "peaks_in_eV_(and_Mb)": {"r²SCAN, whole hole": "534.8 (1.15), 542.3 (0.50)", "r²SCAN, half a hole": "534.8 (1.04), 536.6 (1.13)", "LAK, whole hole": "534.6 (1.11), 542.3 (0.48)"}, "edge_eV": {"r²SCAN, whole hole": 532.24, "r²SCAN, half a hole": 532.03, "LAK, whole hole": 532.14}, "mean_energy_eV": {"r²SCAN, whole hole": 538.57, "r²SCAN, half a hole": 538.83, "LAK, whole hole": 538.5}}], "mean_spectrum_of_those_atoms": {"cross-section_in_Mb_at_every_0.5_eV_from_528_eV": {"r²SCAN, whole hole": "0.00 0.00 0.00 0.00 0.00 0.02 0.06 0.14 0.28 0.46 0.63 0.76 0.84 0.92 0.94 0.87 0.82 0.82 0.89 0.91 0.84 0.73 0.64 0.61 0.57 0.49 0.42 0.40 0.41 0.41 0.40 0.39 0.38 0.35 0.33 0.31 0.32 0.32 0.33 0.33 0.35", "r²SCAN, half a hole": "0.00 0.00 0.00 0.01 0.02 0.05 0.11 0.20 0.33 0.47 0.60 0.72 0.81 0.89 0.92 0.92 0.91 0.96 1.05 1.10 1.04 0.92 0.86 0.83 0.74 0.62 0.56 0.54 0.53 0.51 0.51 0.50 0.46 0.42 0.38 0.37 0.38 0.37 0.37 0.39 0.40", "LAK, whole hole": "0.00 0.00 0.00 0.00 0.01 0.02 0.06 0.15 0.30 0.48 0.65 0.76 0.85 0.91 0.90 0.83 0.78 0.79 0.85 0.87 0.79 0.69 0.62 0.59 0.55 0.47 0.41 0.39 0.39 0.39 0.38 0.38 0.37 0.35 0.33 0.31 0.31 0.32 0.32 0.33 0.34"}, "peaks_in_eV_(and_Mb)": {"r²SCAN, whole hole": "534.8 (0.94), 537.3 (0.92)", "r²SCAN, half a hole": "537.5 (1.10)", "LAK, whole hole": "534.7 (0.92), 537.3 (0.88)"}, "edge_eV": {"r²SCAN, whole hole": 531.92, "r²SCAN, half a hole": 531.71, "LAK, whole hole": 531.85}, "mean_energy_eV": {"r²SCAN, whole hole": 538.49, "r²SCAN, half a hole": 538.72, "LAK, whole hole": 538.45}}, "run_times": ["r²SCAN ground state, with core levels and field gradients, in VASP (150 atoms): 380 s on 16 vCPUs (Intel Xeon).", "r²SCAN single point with a core hole, and its absorption at that density, in VASP, 8 runs (150 atoms): 1,093 to 3,204 s each on 16 vCPUs (AMD EPYC, Intel Xeon).", "r²SCAN single point with half a core hole, and its absorption at that density, in VASP, 8 runs (150 atoms): 934 to 1,768 s each on 16 vCPUs (AMD EPYC, Intel Xeon).", "LAK single point with a core hole, and its absorption at that density, in VASP, 8 runs (150 atoms): 1,177 to 1,543 s each on 16 vCPUs (AMD EPYC).", "LAK ground state, with core levels and field gradients, in VASP (150 atoms): 424 s on 16 vCPUs (Intel Xeon)."]}